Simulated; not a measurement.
{"material": "amorphous SiO₂/largely crystalline HfO₂ with an oxide layer of 50% C and 50% Sr", "family": "dipole layers between amorphous silica and largely crystalline hafnia", "design": {"dopant": "C", "codopant": "Sr", "share": 50}, "added_cations_1e14_per_cm2": {"C": 3.63, "Sr": 3.63}, "method": "Learned potentials made this structure. NEP89 quenched the two films, and PET-MAD relaxed them, and then, with every mass set to 25 u, melted the middle of the stack at 5000 K, held it at 3200 K for 4.5 ps, cooled it to 1400 K in 9 ps and then to 100 K, and relaxed it. r²SCAN at 500 eV (PAW, Γ point, dipole correction) then relaxed it for up to 12 steps, towards 0.12 eV/Å. Atoms tagged 0 stayed where the potentials put them, and those tagged 2 moved as one body. The undoped stacks' and crystalline oxides' values were calculated beforehand in the DFT code, with the same PAW files. A threshold shift is the vacuum step of a blank, which is the same stack with a layer of HfO₂, less this stack's. In trials with C alone, no chain of bonds joined the silica to the hafnia in 12 of 16 cells. The shift of such a cell is that of two separate faces with the oxide between them, and not of a bonded gate stack. About half of the carbon was free CO₂.", "check_against_measurements": "This method missed its check: for six elements, differences between mean shifts were 0.32 V off, where 0.25 was allowed and predicting no change gives 0.44. That supports a large change's direction, and not its size. The other quantities are unchecked. No measured shift was compared for C. Measured with Sr alone, in other stacks: the most negative of five caps of unknown dose (Kirsch et al., Applied Physics Letters, 2008), whose shifts were 0.25 to 0.6 V in size (Sivasubramani et al., VLSI Symposium 2007).", "limits": "There is no silicon channel, gate metal or fixed charge, and the layer was put at the interface by hand. The potentials have no explicit long-range electrostatics. PET-MAD's energies favour large dipoles more than r²SCAN's do, so it probably exaggerates differences between layers. The slab's free faces can set its gap. The melt's height is fixed by an assumed volume for each oxide, which the added thickness mostly repeats.", "note": "This is one small glass. Its step scatters from glass to glass by 0.6 to 1.2 V, depending on the layer, so only the mean of many is a prediction. A state's shares are as the DFT code divides it among the atoms, and another division would give other shares.", "zero_of_the_shifts": "The blank only adds HfO₂ to HfO₂, which should shift nothing, yet its vacuum step lies 0.26 ± 0.05 V from that of the stack with no layer, for an unknown cause. So the zero of these shifts is unsure by about that much, and those from the blank were mostly more negative than the measured ones.", "threshold_shift_of_all_cells_V": {"mean": -0.908, "standard_error": 0.102, "cells": 125, "mean_from_the_stack_with_no_layer": -0.639}, "r2SCAN": {"vacuum_step_hafnia_less_silica_eV": -2.208, "slab_gap_eV": 3.23, "highest_filled_state_shares": {"Si": 0.03, "O": 0.95, "Hf": 0.0, "C": 0.0, "Sr": 0.02}, "lowest_empty_state_shares": {"Si": 0.0, "O": 0.4, "Hf": 0.6, "C": 0.0, "Sr": 0.0}, "threshold_shift_V": 0.96, "largest_force_left_eV_per_angstrom": 0.411, "dopants": {"C": {"effective_coordination_number": 2.7, "oxygen_bond_angstrom": 1.255, "share_of_its_oxygens_on_Si": 0.09, "share_of_its_oxygens_on_Hf": 0.55}, "Sr": {"effective_coordination_number": 4.61, "oxygen_bond_angstrom": 2.504, "share_of_its_oxygens_on_Si": 0.56, "share_of_its_oxygens_on_Hf": 0.39}}, "Si_O_Si_bridges": 42, "oxygens_on_one_Si": 11, "O_O_bonds": 0}, "structure_from_the_learned_potentials": {"cell_angstrom": [10.5, 10.5, 30.0], "elements": "Si O O O O O O Si O Si O O Si O Si Si O O O O O O O Si O Si Si Si O Si O O Si O Si O O O Si Si O O O O O O Si Si O O O O O O Si Si O O O O O Si Si O O O O Si O Si O Si Hf O O Hf O O Hf Hf Hf O O Hf O O Hf O O O O O O Hf Hf O O Hf O O O O O O O O Hf O O Hf O O Hf Hf O O Hf O O O O O O Hf O Hf O O O Hf O O O Hf Hf Hf Hf O O O O O Hf Hf O O O O O O C C O C O O O O Sr Sr Sr O C Sr", "tags": "11101010101011101001100101010110001111101001011000011100110100110100000121111222111222112121221211121112111222122122121122212111121221212121222211111111111111111111", "positions_angstrom": [[4.225, 5.843, 17.088], [2.887, 9.284, 11.803], [1.812, 0.625, 14.366], [4.388, 4.452, 6.293], [4.281, 6.1, 10.257], [7.135, 4.186, 6.226], [3.339, 2.093, 12.755], [8.097, 5.47, 6.602], [5.603, 5.646, 16.314], [2.338, 1.19, 6.038], [6.694, 1.46, 9.958], [5.652, 2.505, 7.671], [5.397, 7.237, 9.857], [6.903, 6.651, 10.044], [9.078, 5.105, 11.62], [0.326, 8.301, 8.663], [7.401, 8.126, 15.679], [5.387, 7.601, 8.271], [7.51, 8.94, 7.204], [4.966, 0.446, 11.485], [0.867, 2.354, 12.34], [2.685, 3.723, 8.006], [7.8, 0.941, 7.795], [1.023, 3.374, 11.114], [9.202, 10.196, 5.649], [6.154, 1.584, 11.479], [0.176, 9.542, 5.98], [1.901, 2.02, 13.636], [9.549, 5.746, 5.901], [3.726, 2.658, 11.296], [9.07, 6.672, 11.761], [5.148, 8.707, 6.009], [6.307, 1.23, 8.442], [0.181, 9.492, 7.594], [1.769, 8.285, 11.218], [8.868, 4.493, 13.157], [9.545, 8.224, 9.65], [4.097, 5.416, 12.917], [7.337, 5.268, 9.335], [5.132, 10.328, 6.265], [7.997, 4.456, 10.597], [1.743, 5.409, 6.065], [5.978, 4.854, 8.507], [2.657, 4.05, 11.159], [0.517, 6.892, 7.872], [3.371, 1.931, 9.882], [3.39, 5.711, 11.565], [0.481, 6.482, 6.298], [0.49, 7.967, 5.513], [2.345, 2.781, 5.58], [3.814, 0.568, 5.72], [5.186, 8.456, 10.875], [1.643, 8.504, 9.602], [0.041, 4.611, 11.177], [2.765, 4.144, 6.435], [6.256, 7.944, 6.94], [7.086, 1.546, 12.724], [4.314, 0.217, 17.618], [8.501, 5.274, 8.177], [5.274, 3.024, 11.399], [6.557, 0.323, 5.603], [7.849, 10.387, 6.533], [4.5, 9.465, 11.963], [0.342, 8.591, 11.892], [1.267, 0.123, 5.408], [0.951, 2.652, 9.67], [5.297, 0.058, 7.891], [2.272, 2.344, 8.751], [1.971, 1.234, 7.621], [5.749, 4.013, 7.117], [7.004, 6.656, 6.322], [9.345, 8.237, 11.291], [10.016, 2.17, 24.157], [6.931, 9.084, 19.006], [7.158, 4.037, 20.794], [0.473, 5.632, 20.496], [7.544, 1.629, 15.517], [3.618, 3.919, 24.583], [2.176, 7.418, 23.062], [4.767, 5.667, 24.15], [3.115, 3.94, 19.034], [7.119, 7.338, 20.973], [4.608, 7.601, 20.284], [10.014, 5.669, 24.165], [6.016, 5.668, 22.565], [6.058, 0.417, 24.531], [0.721, 2.262, 20.343], [1.996, 3.9, 20.879], [8.866, 7.42, 24.592], [4.634, 3.898, 20.498], [8.87, 0.426, 24.591], [1.484, 0.446, 20.87], [8.867, 3.918, 24.587], [4.765, 9.165, 24.155], [0.726, 9.097, 20.454], [0.766, 9.163, 22.58], [7.01, 5.967, 18.738], [8.482, 3.71, 19.253], [9.944, 3.84, 20.704], [0.809, 3.921, 24.53], [9.465, 5.672, 19.107], [4.36, 2.298, 18.516], [1.52, 2.821, 18.575], [3.294, 9.166, 22.768], [9.96, 7.406, 20.825], [1.817, 5.694, 18.941], [2.963, 7.391, 19.079], [8.545, 2.171, 22.768], [0.81, 0.419, 24.53], [7.431, 7.42, 23.058], [2.132, 6.723, 11.55], [3.618, 7.417, 24.582], [10.017, 9.169, 24.167], [5.803, 5.691, 20.365], [8.544, 9.172, 22.781], [3.29, 5.668, 22.766], [8.088, 0.314, 18.984], [0.773, 2.168, 22.574], [4.647, 0.417, 20.546], [7.251, 0.415, 20.876], [0.764, 5.672, 22.578], [3.297, 2.166, 22.773], [6.059, 3.924, 24.53], [5.649, 2.117, 20.395], [3.619, 0.416, 24.586], [5.694, 9.278, 20.557], [9.481, 9.454, 19.5], [1.788, 8.896, 18.796], [8.675, 7.611, 17.347], [7.432, 0.421, 23.063], [1.956, 7.391, 20.936], [8.543, 5.671, 22.777], [6.058, 7.414, 24.526], [8.474, 7.492, 19.477], [7.429, 3.921, 23.058], [7.584, 5.761, 16.673], [4.765, 2.168, 24.162], [9.764, 2.269, 15.454], [6.019, 2.174, 22.58], [1.983, 3.308, 14.587], [0.808, 7.42, 24.54], [6.019, 9.164, 22.573], [2.18, 3.917, 23.057], [2.181, 0.417, 23.059], [4.588, 1.969, 16.293], [9.294, 5.578, 15.096], [8.296, 9.809, 16.888], [4.909, 9.287, 13.504], [8.246, 9.161, 11.884], [4.427, 5.645, 18.743], [8.487, 4.989, 14.299], [8.64, 1.968, 15.491], [7.016, 2.11, 18.892], [4.423, 1.45, 17.421], [9.519, 1.811, 19.24], [3.226, 4.586, 16.879], [8.414, 4.098, 17.26], [7.294, 4.827, 14.691], [7.269, 9.913, 13.752], [0.826, 4.132, 16.397], [4.563, 3.763, 14.526], [3.547, 7.314, 17.044], [8.103, 8.583, 16.621], [3.408, 9.756, 15.387]]}, "structure_after_r2SCAN": {"cell_angstrom": [10.5, 10.5, 30.0], "elements": "Si O O O O O O Si O Si O O Si O Si Si O O O O O O O Si O Si Si Si O Si O O Si O Si O O O Si Si O O O O O O Si Si O O O O O O Si Si O O O O O Si Si O O O O Si O Si O Si Hf O O Hf O O Hf Hf Hf O O Hf O O Hf O O O O O O Hf Hf O O Hf O O O O O O O O Hf O O Hf O O Hf Hf O O Hf O O O O O O Hf O Hf O O O Hf O O O Hf Hf Hf Hf O O O O O Hf Hf O O O O O O C C O C O O O O Sr Sr Sr O C Sr", "tags": "11101010101011101001100101010110001111101001011000011100110100110100000121111222111222112121221211121112111222122122121122212111121221212121222211111111111111111111", "positions_angstrom": [[4.044, 6.031, 16.734], [2.862, 9.327, 11.8], [1.527, 0.622, 14.197], [4.388, 4.452, 6.293], [4.257, 6.111, 10.26], [7.135, 4.186, 6.226], [3.188, 2.08, 12.709], [8.097, 5.47, 6.602], [5.436, 5.766, 16.008], [2.338, 1.19, 6.038], [6.665, 1.518, 9.959], [5.652, 2.505, 7.671], [5.377, 7.241, 9.852], [6.881, 6.657, 10.045], [9.086, 5.173, 11.545], [0.326, 8.301, 8.663], [7.164, 8.214, 15.485], [5.387, 7.601, 8.271], [7.51, 8.94, 7.204], [4.974, 0.474, 11.502], [0.715, 2.413, 12.196], [2.685, 3.723, 8.006], [7.8, 0.941, 7.795], [0.95, 3.44, 10.997], [9.202, 10.196, 5.649], [6.114, 1.66, 11.471], [0.176, 9.542, 5.98], [1.684, 2.02, 13.502], [9.549, 5.746, 5.901], [3.642, 2.681, 11.288], [9.026, 6.734, 11.738], [5.148, 8.707, 6.009], [6.307, 1.23, 8.442], [0.181, 9.492, 7.594], [1.742, 8.326, 11.21], [9.001, 4.584, 13.102], [9.534, 8.222, 9.622], [3.991, 5.396, 12.909], [7.328, 5.279, 9.324], [5.132, 10.328, 6.265], [7.973, 4.477, 10.596], [1.743, 5.409, 6.065], [5.978, 4.854, 8.507], [2.596, 4.076, 11.106], [0.517, 6.892, 7.872], [3.335, 1.912, 9.895], [3.334, 5.728, 11.542], [0.481, 6.482, 6.298], [0.49, 7.967, 5.513], [2.345, 2.781, 5.58], [3.814, 0.568, 5.72], [5.15, 8.475, 10.853], [1.64, 8.522, 9.598], [0.037, 4.728, 11.018], [2.765, 4.144, 6.435], [6.256, 7.944, 6.94], [7.049, 1.677, 12.72], [4.443, 0.216, 17.673], [8.501, 5.274, 8.177], [5.184, 3.058, 11.422], [6.557, 0.323, 5.603], [7.849, 10.387, 6.533], [4.481, 9.488, 11.943], [0.306, 8.631, 11.868], [1.267, 0.123, 5.408], [0.912, 2.682, 9.583], [5.297, 0.058, 7.891], [2.272, 2.344, 8.751], [1.971, 1.234, 7.621], [5.749, 4.013, 7.117], [7.004, 6.656, 6.322], [9.314, 8.286, 11.248], [9.808, 2.421, 23.794], [6.773, 9.319, 18.672], [6.956, 4.305, 20.453], [0.274, 5.879, 20.133], [6.809, 2.199, 15.494], [3.41, 4.17, 24.221], [1.967, 7.669, 22.699], [4.558, 5.918, 23.787], [2.92, 4.146, 18.685], [6.911, 7.591, 20.629], [4.41, 7.86, 19.907], [9.806, 5.92, 23.803], [5.808, 5.919, 22.202], [5.85, 0.668, 24.168], [0.512, 2.498, 19.991], [1.801, 4.136, 20.522], [8.658, 7.672, 24.229], [4.443, 4.141, 20.133], [8.661, 0.677, 24.229], [1.295, 0.689, 20.518], [8.659, 4.169, 24.224], [4.557, 9.416, 23.793], [0.55, 9.354, 20.075], [0.557, 9.414, 22.217], [6.8, 6.279, 18.39], [8.28, 3.932, 18.935], [9.755, 4.082, 20.36], [0.601, 4.172, 24.167], [9.241, 5.918, 18.801], [4.116, 2.383, 18.284], [1.326, 3.026, 18.235], [3.085, 9.417, 22.405], [9.786, 7.675, 20.472], [1.614, 5.914, 18.581], [2.764, 7.605, 18.715], [8.337, 2.422, 22.405], [0.601, 0.671, 24.167], [7.223, 7.671, 22.696], [2.103, 6.768, 11.558], [3.41, 7.669, 24.22], [9.808, 9.42, 23.804], [5.602, 5.957, 20.005], [8.336, 9.423, 22.418], [3.082, 5.919, 22.404], [7.879, 0.561, 18.598], [0.564, 2.42, 22.212], [4.426, 0.693, 20.412], [7.038, 0.658, 20.504], [0.556, 5.924, 22.215], [3.088, 2.418, 22.41], [5.851, 4.176, 24.168], [5.443, 2.355, 20.084], [3.41, 0.667, 24.224], [5.468, 9.564, 20.18], [9.298, 9.746, 19.164], [1.622, 9.134, 18.422], [8.601, 7.898, 17.058], [7.224, 0.672, 22.701], [1.769, 7.63, 20.568], [8.335, 5.922, 22.414], [5.85, 7.665, 24.163], [8.282, 7.769, 19.158], [7.221, 4.172, 22.695], [7.403, 6.038, 16.366], [4.556, 2.419, 23.8], [9.067, 2.476, 14.998], [5.81, 2.425, 22.217], [1.765, 3.311, 14.445], [0.6, 7.671, 24.177], [5.811, 9.415, 22.21], [1.972, 4.168, 22.695], [1.973, 0.668, 22.696], [3.91, 1.736, 16.138], [9.212, 5.845, 14.949], [8.05, 10.037, 16.489], [4.887, 9.314, 13.482], [8.195, 9.229, 11.772], [4.225, 5.867, 18.397], [8.472, 5.207, 14.119], [7.929, 2.375, 15.224], [6.81, 2.362, 18.564], [4.154, 1.397, 17.332], [9.314, 2.048, 18.905], [3.058, 4.751, 16.56], [8.21, 4.341, 16.962], [7.24, 5.11, 14.375], [7.254, 10.012, 13.641], [0.547, 4.25, 16.099], [4.314, 3.703, 14.482], [3.365, 7.499, 16.681], [7.923, 8.78, 16.335], [3.224, 9.838, 15.21]]}, "run_times": ["melt and quench of 2 cells with the learned potential PET-MAD, 64 runs (164 atoms): 3,120 to 6,365 s each on 4 vCPUs (AMD EPYC, Intel Xeon).", "r²SCAN relaxation, 126 runs (164 atoms): 110 to 1,113 s each on 16 vCPUs (AMD EPYC, Intel Xeon).", "HSE06 single point, 4 runs (164 atoms): 417 to 576 s each on 16 vCPUs (AMD EPYC)."]}